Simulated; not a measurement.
{"formula": "Ba8Y4CuW3O24", "space_group": "I4/mmm", "property": "Bader charges", "method": {"name": "r²SCAN+U (U = 3 eV on Cu and 3 eV on W), with Bader's analysis of the density", "program": "our DFT code", "known_error": "In our tests on over 100 crystals, our DFT code's and VASP's mean charges of an element differed by 0.01 e in the median, and by about 0.3 e at most, in perchlorates, where our DFT code's match a calculation with all the electrons."}, "notes": ["Sites are numbered by element in the order of the structure's list, and are given only where an element's atoms differ by 0.05 e or more.", "A Bader charge is not an oxidation state: in a salt it's usually smaller, and in an alloy it also counts how the atoms share the space.", "Our own script averages the atoms' charges, and gives any maximum of the density on a bond between two like atoms of a non-metal or metalloid to those atoms.", "The values leave out spin–orbit coupling.", "The remaining notes are on the crystal's structure and ground state.", "In our tests on ten oxides and oxychlorides of divalent Cu, the gap in r²SCAN with a U missed measured ones by 0.4 eV on average, and was from 1.0 too narrow to 0.4 too wide.", "r²SCAN+U can choose the wrong magnetic order, or give one to a crystal that really has none."], "values": {"mean_charges_e": {"Ba": 1.58, "Y": 2.19, "Cu": 1.2, "W": 3.22, "O": -1.34}, "charges_of_unlike_sites_e": {"O1": -1.41, "O2": -1.32, "O3": -1.34, "O4": -1.39, "O5": -1.33, "O6": -1.32}, "mean_basin_volumes_Å3": {"Ba": 23.0, "Y": 11.9, "Cu": 8.9, "W": 8.4, "O": 13.9}}, "structure": {"cell": {"a": 8.377, "c": 17.075}, "sites": [["Ba", "16m", 0.2318, 0.2318, 0.1182], ["Y", "4c", 0, 0.5, 0], ["Y", "4e", 0, 0, 0.2578], ["Cu", "2a", 0, 0, 0], ["W", "2b", 0, 0, 0.5], ["W", "4d", 0, 0.5, 0.25], ["O", "4e", 0, 0, 0.1349], ["O", "4e", 0, 0, 0.3887], ["O", "8g", 0, 0.5, 0.1355], ["O", "8i", 0.2428, 0, 0], ["O", "8j", 0.2693, 0.5, 0], ["O", "16n", 0, 0.2712, 0.2535]], "relaxed_in": "r²SCAN+U (U = 3 eV on Cu and 3 eV on W)", "starting_structure": "a calculated one from the Materials Project"}, "ground_state": {"method": "r²SCAN+U", "program": "our DFT code", "energy_above_hull_meV_per_atom": 19, "magnetic_order": "antiferromagnetic"}, "run_times": {"this_property": ["Our DFT code, r²SCAN+U single point with Bader charges (80 atoms, 64 k-points, spin-polarised): 9.1 min on 16 vCPUs (AMD EPYC)."]}}